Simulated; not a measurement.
{"conductor": "Cu (fcc)", "boundary": "Σ19 (331)[1-10] symmetric tilt boundary", "disorientation_deg": 26.5, "guest": "O", "series": ["The resistance that guests add to the Σ19 (331)[1-10] symmetric tilt boundary of Cu (fcc)", "The resistance that O adds to conductors' grain boundaries"], "method": "Landauer transmission at zero bias between two semi-infinite perfect crystals, from plane-wave PAW DFT in our DFT code, in r²SCAN, PBEsol and LAK (the meta-GGA of Lebeda, Aschebrock and Kümmel), all on one structure. The junction's potential comes from a slab of 131 atoms, with about 15 Å or more of each crystal, k-points that span 38 Å or more, a Gaussian smearing of 0.1 eV and no search for lower electronic states. Each crystal's potential comes from a bulk run of its own. The plane waves fade out smoothly around 540 eV in r²SCAN, 510 eV in PBEsol and 570 eV in LAK. The conductance per area, G, is averaged over the electrons' energies at 300 K, with the atoms at rest, and is summed over 601 inequivalent k-points in r²SCAN, which the program refined. With G₁ and G₂ the perfect crystals' ballistic conductances, the specific resistance is 1/G − (1/G₁ + 1/G₂)/2, a formula that takes the arriving electrons' directions to be randomised. 1 fΩ m² is 10⁻¹⁵ Ω m². Those sizes and methods are of the cell with 3.59 guests per nm². The clean boundary has the same cutoffs, in its own repeat.", "structure_found_by": "The clean boundary is flat, ordered and at 0 K. 4,883 trials on interatomic potentials, ranked by the learned potential PET-MAD, proposed its forms. r²SCAN relaxed the best in a periodic bicrystal, whose boundaries are about 12 Å apart, and this is the lowest that ended soundly, or the simplest that ties with it. It was then set between two perfect crystals at r²SCAN's lattice, which were held at the offset of that bicrystal's grains, and r²SCAN relaxed the 24 Å between them again, in a slab with about 7 Å or more of each. At 0.9 guests per nm², a learned potential proposed the guest's sites, r²SCAN relaxed 6 of them, and the lowest sound one was taken. Each denser cell starts from that site in a smaller repeat, with no new search, so it needn't be the lowest form at its coverage, and whether it would form wasn't calculated. Every cell was relaxed as a bicrystal with guests at one of its two boundaries, whose grains could part and slide, and then between perfect crystals as the clean one was. The guests are an ordered array, and not a random one. The dilute guest had no moment over 0.1 μB, so no cell has spin.", "tests": "On 15 ordered grain boundaries in 11 conductors, 25 Å of each crystal in the slab changed the resistance by at most 0.5%. Relaxing a region about 10 Å thicker around each of those boundaries changed its resistance by at most 2%. As a second code, SIESTA with TBtrans repeated 200 of our smaller ordered boundaries in PBEsol, on the same structures and by the same formula. Of those, 95 had a guest, and 183 were drawn at random. It gave no result on 2 more. Our DFT code's whole resistance differed from SIESTA's by a median 1.3%, and by at most 20%. In seven null tests, in which the guest was the host's own atom in a shaken supercell, the resistance came within 1.5% of the clean boundary's, and our margin for a real change is twice that. Without the refined run, what the guests add in the main method moved by a median 0.2% of the clean boundary's resistance, and by at most 3%, in 51 cells of 19 cases. A null test at copper's coherent twin was then 3.6% off, so without that run the margin is 7% at a boundary that reflects under a tenth.", "lab_check": "We found no usable measurement of what a known amount of an impurity adds to a boundary's resistance. On elemental metals' clean boundaries this method missed its lab check, as in earlier studies, since real polycrystals resisted up to several times as much.", "the_dilute_site": {"about": "In r²SCAN, PBEsol and RPBE, on r²SCAN's structures, scaled to each method's lattice, at a fixed length and at 0 K. A negative energy favours the boundary over the guest's lowest site in the bulk. In 20 tests, twice the area moved such an energy by about 0.04 eV on average (3 to 6% of the mean size), and by 0.2 eV at most. The lab check above isn't of these energies.", "sort": "an added atom", "distance_from_the_boundary's_plane_A": 0.26, "segregation_energy_eV": {"r²SCAN": -1.04, "PBEsol": -1.11, "RPBE": -0.89}}, "by_coverage": [{"guests_per_nm2": 0.9, "guests'_spacing_along_their_rows_and_between_those_A": [10.1, 11.0], "doubts": ["Some of these results are doubtful; see the notes after them."], "results": {"r²SCAN": {"specific_resistance_fOhm_m2": 0.362, "conductance_per_fOhm_m2": 0.8148, "perfect_crystal's_ballistic_conductance_per_fOhm_m2": 1.16, "percent_of_channels_reflected": 29.5, "program's_estimate_of_the_k_sum's_error_in_the_conductance_percent": 0.5}, "PBEsol": {"specific_resistance_fOhm_m2": 0.357, "conductance_per_fOhm_m2": 0.8186, "perfect_crystal's_ballistic_conductance_per_fOhm_m2": 1.16, "percent_of_channels_reflected": 29.3, "program's_estimate_of_the_k_sum's_error_in_the_conductance_percent": 0.5}, "LAK": {"specific_resistance_fOhm_m2": 0.372, "conductance_per_fOhm_m2": 0.8072, "perfect_crystal's_ballistic_conductance_per_fOhm_m2": 1.15, "percent_of_channels_reflected": 30.0, "program's_estimate_of_the_k_sum's_error_in_the_conductance_percent": 0.5}}, "clean_boundary's_specific_resistance_fOhm_m2": {"r²SCAN": 0.255, "PBEsol": 0.252, "LAK": 0.264}, "added_resistance_fOhm_m2": {"r²SCAN": 0.108, "PBEsol": 0.106, "LAK": 0.108}, "added_as_percent_of_the_clean": {"r²SCAN": 42, "PBEsol": 42, "LAK": 41}, "agreement": "All 3 methods with a value have it raise the resistance, by 41% to 42%.", "in_r²SCAN": {"guest's_neighbours_within_1.25_times_its_shortest_bonds_A": {"Cu": [2.01, 2.01, 2.05, 2.05, 2.07, 2.34]}, "widening_over_the_clean_boundary_A": 0.05, "grains'_slide_from_the_start_A": 0.05, "largest_change_in_a_distance_under_3.5_A_from_the_start_A": 0.03, "guest's_Bader_charge_e": -1.11}, "notes_on_the_results": {"doubts": ["In r²SCAN and PBEsol and LAK this cell or the clean one lacks the second, refined self-consistent run, so their difference is less sure."]}}, {"guests_per_nm2": 3.59, "guests'_spacing_along_their_rows_and_between_those_A": [2.5, 11.0], "doubts": ["Some of these results are doubtful; see the notes after them."], "results": {"r²SCAN": {"specific_resistance_fOhm_m2": 0.407, "conductance_per_fOhm_m2": 0.7868, "perfect_crystal's_ballistic_conductance_per_fOhm_m2": 1.16, "percent_of_channels_reflected": 32.0, "program's_estimate_of_the_k_sum's_error_in_the_conductance_percent": 0.3}, "PBEsol": {"specific_resistance_fOhm_m2": 0.396, "conductance_per_fOhm_m2": 0.7935, "perfect_crystal's_ballistic_conductance_per_fOhm_m2": 1.16, "percent_of_channels_reflected": 31.4, "program's_estimate_of_the_k_sum's_error_in_the_conductance_percent": 0.3}, "LAK": {"specific_resistance_fOhm_m2": 0.415, "conductance_per_fOhm_m2": 0.7811, "perfect_crystal's_ballistic_conductance_per_fOhm_m2": 1.16, "percent_of_channels_reflected": 32.4, "program's_estimate_of_the_k_sum's_error_in_the_conductance_percent": 0.3}}, "clean_boundary's_specific_resistance_fOhm_m2": {"r²SCAN": 0.255, "PBEsol": 0.252, "LAK": 0.264}, "added_resistance_fOhm_m2": {"r²SCAN": 0.152, "PBEsol": 0.144, "LAK": 0.151}, "added_as_percent_of_the_clean": {"r²SCAN": 60, "PBEsol": 57, "LAK": 57}, "agreement": "All 3 methods with a value have it raise the resistance, by 57% to 60%.", "in_r²SCAN": {"guest's_neighbours_within_1.25_times_its_shortest_bonds_A": {"Cu": [2.07, 2.08, 2.08, 2.19, 2.19, 2.19, 2.19], "O": [2.53, 2.53]}, "widening_over_the_clean_boundary_A": 0.2, "grains'_slide_from_the_start_A": 1.27, "largest_change_in_a_distance_under_3.5_A_from_the_start_A": 1.27, "guest's_Bader_charge_e": -1.1}, "notes_on_the_results": {"doubts": ["From its start at the searched site the grains slid by 1.3 Å, and neighbours' distances changed by up to 1.3 Å. So the boundary has changed its form, and the added resistance includes that.", "In r²SCAN and PBEsol and LAK this cell or the clean one lacks the second, refined self-consistent run, so their difference is less sure."]}}], "the_boundary": {"about": "In r²SCAN, for the clean boundary in the periodic bicrystal. A bond joins atoms within 3.05 Å. An atom is disturbed if its neighbours lie, as a root mean square, over a tenth of the shortest bond from their places in either grain.", "lattice_constants_A": [3.576, 3.576, 3.576], "energy_J_m2": 0.893, "excess_volume_A3_per_A2": 0.22, "repeat's_area_A2": 27.9, "the_boundary's_plane_is": "a glide plane", "disturbed_atoms_per_nm2": 43.1, "net_bonds_missing_per_nm2": 21.5, "shortest_distances_A": {"bicrystal": {"Cu–Cu": 2.39}, "bulk": {"Cu–Cu": 2.53}}}, "structure_at_3.59_guests_per_nm2": {"guest's_place_among_the_atoms_between_counted_from_0": 28, "repeat_in_the_plane_A": [[2.5284, 0.0, 0.0], [0.0, 11.0209, 0.0]], "lower_crystal": {"fills_the_heights_below_A": -0.305, "vectors_A": [[-2.5284, 0.0, 0.0], [-1.2642, -5.5105, 0.0], [1.2642, 2.0302, 0.8203]], "atoms_A": [["Cu", -0.033, 2.748, 5.847]]}, "atoms_between_A": [["Cu", 1.232, 10.582, 0.104], ["Cu", 2.496, 5.069, 0.103], ["Cu", 2.496, 1.59, 0.925], ["Cu", 1.232, 7.1, 0.922], ["Cu", 1.232, 3.619, 1.745], ["Cu", 2.497, 9.135, 1.741], ["Cu", 2.497, 5.651, 2.564], ["Cu", 1.233, 0.146, 2.569], ["Cu", 1.233, 7.688, 3.379], ["Cu", 2.497, 2.169, 3.391], ["Cu", 2.497, 9.724, 4.203], ["Cu", 1.233, 4.201, 4.206], ["Cu", 1.233, 0.724, 5.045], ["Cu", 2.498, 6.238, 5.018], ["Cu", 1.234, 8.278, 5.829], ["Cu", 2.498, 2.75, 5.851], ["Cu", 1.234, 4.786, 6.656], ["Cu", 2.498, 10.3, 6.68], ["Cu", 2.498, 6.834, 7.462], ["Cu", 1.234, 1.314, 7.521], ["Cu", 2.498, 3.325, 8.3], ["Cu", 1.234, 8.82, 8.293], ["Cu", 1.234, 5.433, 9.082], ["Cu", 2.498, 10.911, 9.137], ["Cu", 1.234, 1.868, 10.059], ["Cu", 2.498, 7.357, 10.04], ["Cu", 2.498, 4.046, 10.611], ["Cu", 1.234, 9.402, 10.631], ["O", 2.495, 2.336, 11.786], ["Cu", 2.497, 0.26, 11.784], ["Cu", 1.233, 5.98, 11.785], ["Cu", 2.496, 4.051, 12.961], ["Cu", 1.232, 9.409, 12.941], ["Cu", 1.233, 1.874, 13.512], ["Cu", 2.497, 7.363, 13.529], ["Cu", 2.497, 10.919, 14.434], ["Cu", 1.232, 5.441, 14.488], ["Cu", 2.496, 3.334, 15.271], ["Cu", 1.232, 8.829, 15.279], ["Cu", 1.232, 1.325, 16.049], ["Cu", 2.496, 6.843, 16.108], ["Cu", 1.231, 4.798, 16.915], ["Cu", 2.496, 10.311, 16.891], ["Cu", 2.495, 2.763, 17.72], ["Cu", 1.231, 8.29, 17.741], ["Cu", 1.231, 0.738, 18.526], ["Cu", 2.495, 6.251, 18.552], ["Cu", 2.495, 9.738, 19.368], ["Cu", 1.23, 4.216, 19.365], ["Cu", 1.23, 7.703, 20.191], ["Cu", 2.494, 2.185, 20.18], ["Cu", 2.494, 5.668, 21.006], ["Cu", 1.23, 0.163, 21.002], ["Cu", 1.229, 3.637, 21.826], ["Cu", 2.493, 9.153, 21.829], ["Cu", 2.493, 1.608, 22.646], ["Cu", 1.229, 7.119, 22.648], ["Cu", 1.228, 10.601, 23.466], ["Cu", 2.493, 5.088, 23.467]], "upper_crystal": {"fills_the_heights_above_A": 23.876, "vectors_A": [[2.5284, 0.0, 0.0], [1.2642, 5.5105, 0.0], [-1.2642, -2.0302, 0.8203]], "atoms_A": [["Cu", -0.036, 2.769, 17.723]]}}, "run_times": ["r²SCAN relaxation between two leads, in our DFT code (94 atoms): 16 s on one H200.", "r²SCAN relaxation of a bicrystal and its third vector, in our DFT code, 2 runs (224 to 225 atoms): 18 to 24 s each on one H100.", "r²SCAN relaxation between two leads, in our DFT code, 2 runs (95 to 377 atoms): 19 to 57 s each on one H100.", "r²SCAN transmission in our DFT code, 3 runs (130 to 521 atoms): 57 to 1,259 s each on one H100.", "PBEsol transmission in our DFT code, 3 runs (130 to 521 atoms): 61 to 761 s each on one H100.", "LAK transmission in our DFT code, 2 runs (131 to 521 atoms): 104 to 2,187 s each on one H100.", "LAK transmission in our DFT code (130 atoms): 1,317 s on 32 vCPUs (Intel Xeon).", "r²SCAN relaxation of a bicrystal and its third vector, in our DFT code, 2 runs (56 to 57 atoms): 44 to 820 s each on 16 vCPUs (Intel Xeon)."]}